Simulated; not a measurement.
{"property": "binding of a point defect to a dislocation", "host": "Si", "host_structure": "diamond-cubic", "dislocation": "Lomer edge dislocation", "burgers_vector": "1/2⟨110⟩, 3.85 Å long", "line": "⟨110⟩", "glide_plane": "{001}", "form": "5/7 ring (rings as seen along the line)", "defect": "Co in place of Si", "series": ["Substitutes for Si, and its vacancy, at the Lomer edge dislocation in Si, by defect", "Co in place of Si at the dislocations of Si, by dislocation", "Substitutional Co at the Lomer edge dislocation in diamond-cubic elements, by host"], "definition": "The defect's energy in the perfect crystal less that at its best place found at the core, each over the same cell without it, so that a positive value means attraction. The defect is defined by the atoms added and removed, and may take any shape. The main value has the Fermi level at the middle of each method's own gap, and on each side the charge that HSE06 makes stable there, among those found. The cores' own bands keep their filling.", "cell": "A periodic cell of 560 atoms, 15.4 Å long along the line, has two straight dislocations of opposite sign. Each lies 19 Å from the nearest other, and the cell was strained to cancel its mean stress, except along the line. One dislocation takes the defect.", "method": "Plane-wave PAW DFT in our DFT code, at 0 K, with no vibrations or spin–orbit coupling. Every run has a cutoff of 330 eV (the middle of its fade, and below the program's default for many elements) and Gaussian smearing of 0.01 eV. r²SCAN relaxed the structures, at its own lattice. The values in HSE06 and a dielectric-dependent r²SCAN hybrid (8.5% exact exchange, which is 1/ε∞ in r²SCAN) are single points on those. Each supercell's energy follows our DFT code's search for lower electronic states, magnetic ones included. The reference is a perfect supercell of 576 atoms with the same length along the line. Forces are under 0.02 eV/Å, at the k-point (¼, ¼, ¼). Charged cells have Kumagai and Oba's correction, with r²SCAN's static permittivity (a mean of 11.7), and the two cells are aligned by the potential at the atoms farthest from the cores. A charge counts only where our own test finds its carriers bound to the defect, and not spread through the cell or along a core. A carrier that only a hybrid's own relaxation would trap is missed.", "search": "At the core the learned potential PET-OMat made 65 relaxations, from unlike sites and from random leaps. At each charge of the main search another learned potential relaxed 45 starts. DFT relaxed 20 structures: the lowest of those and some sites picked for their strain or bonding, and at other charges its own lowest, and some for their likeness to the crystal's best. The perfect crystal was searched likewise, with 10 in DFT.", "known_errors": "This kind of calculation missed its small check against measurements. In Si, r²SCAN binds neutral O 44% and neutral B 90% more strongly than measured, and neutral Au 53% more weakly, though measurements average over sites. A weaker check of sites, mostly against images of nitride alloys, passed with 9 of 10: in eight cases in GaN, AlN and diamond (four from one experiment) r²SCAN puts the solute on the observed side of the core, as its size alone would, and in GaN it picks the dislocation that gathers more Al, but not the one that gathers more Mg. Binding energies in other hosts, and the charge levels, are unchecked. In 15 repeats, a cell with 1.8 times the atoms changed r²SCAN's binding by 0.025 eV (3%) on average, and by up to 0.08 eV (20%) for a charged dopant in GaAs. In 5, a longer line changed it by 0.016 eV (1%) on average. In 29 random cases, two searches from different seeds, one twice as wide and neither with exchanges of atoms, gave main values within 0.05 eV in 25. For a vacancy and an interstitial in SiC they differed by 0.6 and 0.7 eV (19 and 66%). In 6 cases the energy at some charge differed by over 0.1 eV, so the other charges and the levels are less sure. On 67 bindings in 14 semiconductors, r²SCAN in VASP differed by 0.024 eV (2%) on average, and at most by 0.18 eV (43%), for Cu in InP. That leaves out five in which VASP ended in another spin state, and those in which it gave no value. In 58 tests of r²SCAN, PBEsol and RPBE on small cells, these settings gave forces within 0.5% of those at 600 eV with the default cores.", "doubts": ["Some of these results are doubtful; see the notes after them."], "charge": {"at_the_core": 0, "in_the_perfect_crystal": -1}, "binding_energy_eV": {"r²SCAN": 0.8, "HSE06": 0.79, "dielectric-dependent r²SCAN hybrid": 0.76}, "by_charge": {"+1": {"r²SCAN at the core": "4 Si at 2.17–2.18 Å, 0.0 μB, but not stable while the clean core is neutral, so the core itself may hold these carriers", "r²SCAN in the perfect crystal": "4 Si at 2.25 Å, 0.0 μB"}, "0": {"r²SCAN at the core": "4 Si at 2.16–2.33 Å, 1.0 μB", "r²SCAN in the perfect crystal": "4 Si at 2.24–2.25 Å, 1.0 μB"}, "−1": {"r²SCAN at the core": "4 Si at 2.14–2.36 Å, 0.0 μB", "r²SCAN in the perfect crystal": "4 Si at 2.25–2.26 Å, 2.0 μB"}, "−2": {"r²SCAN at the core": "4 Si at 2.29–2.39 Å, 3.0 μB, but not stable while the clean core is neutral, so the core itself may hold these carriers", "r²SCAN in the perfect crystal": "4 Si at 2.25 Å, 3.0 μB, and metastable, as freeing carriers to a band gains 0.07 eV"}}, "charge_levels": {"about": "Transitions between the charges that count, in eV above the perfect crystal's valence edge, so with no shallow, hydrogen-like ones. HSE06 has only the charges that r²SCAN makes stable in or near its gap, at the core or in the crystal. The core's are given only within the window in which the clean core stays neutral, as judged by the clean array's bands and by opening a bond to trap two carriers.", "r²SCAN": {"in_the_perfect_crystal": {"+1/0": 0.19, "0/−1": 0.49}, "window": [0.21, 0.54], "at_the_core": "none found", "binding_eV_with_the_Fermi_level_at_the_window's_ends": [0.7]}, "HSE06": {"crystal's_gap": 1.15, "in_the_perfect_crystal": {"+1/0": 0.19, "0/−1": 0.5, "−1/−2": 0.93}, "window": [0.23, 0.93]}}, "by_place": {"about": "r²SCAN's binding at each unlike place that it relaxed, with the charge 0 there and in the perfect crystal. It leaves out 1 where the defect didn't hold that charge or the other dislocation changed, which may be lower. ", "columns": ["x from the core's middle (Å)", "y", "the clean site's volume (% over the crystal's)", "nearest atoms", "binding (eV)"], "rows": [[-5.2, 2.1, -0.7, "4 Si at 2.16–2.33 Å", 0.7], [-8.6, 0.7, 1.3, "4 Si at 2.17–2.40 Å", 0.68], [0.0, 4.2, -10.9, "4 Si at 2.16–2.18 Å", 0.62], [-2.2, 2.2, -7.1, "5 Si at 2.20–2.66 Å"], [0.0, 5.1, -8.4, "4 Si at 2.16–2.17 Å", 0.58], [-9.6, -7.5, -0.1, "4 Si at 2.22–2.27 Å", 0.22, "between the dislocations"], [-1.6, 5.0, -10.9, "7 Si at 2.27–2.68 Å", -0.02]]}, "structures_in_r²SCAN": {"about": "Of the main states. Atoms are given in Å from the guest, with z along the line, and at the core y normal to {001}. The crystal's nearest neighbours are 2.36 Å apart. A Löwdin charge depends on its basis, and suits only a comparison of the two places.", "clean_core": {"period_ang": 3.85, "in_7.70_ang_of_line": {"rings_of_3_4_5_or_7_atoms": {"5": 4, "7": 4}, "atoms_without_their_four_usual_neighbours": {}}, "shortest_and_longest_bonds_ang": {"Si–Si": [2.27, 2.56]}, "least_and_greatest_bond_angle_deg": [96, 129]}, "at_the_core": {"ang_from_the_core's_middle": 5.6, "side": "the extra half-plane's (compressed)", "clean_site's_Voronoi_volume_percent_over_the_crystal's": -0.7, "clean_site's_neighbours": {"Si": 4}, "electron's_potential_energy_at_the_clean_site_over_the_far_atoms'_eV": 0.02, "nearest_atoms": "4 Si at 2.16–2.33 Å", "ang_off_its_site": 0.05, "host_atoms_that_moved_over_0.3_bonds": 0, "Lowdin_charge_e": 0.5, "moment_added_to_the_cell_muB": 1.0, "guest's_Hirshfeld_moment_muB": 0.89, "atoms": ["Co 0.00 0.00 0.00", "Si 1.43 1.63 0.00", "Si 0.50 -1.31 -1.80", "Si 0.50 -1.32 1.79", "Si -1.83 1.44 0.00", "Si 3.40 0.38 0.00", "Si -1.37 -2.69 -1.89", "Si -1.37 -2.69 1.89", "Si -3.69 0.05 0.00", "Si 0.00 0.03 3.76", "Si 0.00 0.03 -3.77", "Si 1.46 2.97 1.92", "Si 1.46 2.97 -1.92", "Si -2.20 2.78 1.91", "Si -2.20 2.78 -1.91", "Si -3.43 -1.32 -1.91", "Si -3.43 -1.33 1.91", "Si 2.58 -2.65 1.93", "Si 2.58 -2.65 -1.93", "Si -1.05 -4.09 0.00"]}, "in_the_perfect_crystal": {"nearest_atoms": "4 Si at 2.25–2.26 Å", "ang_off_its_site": 0.01, "host_atoms_that_moved_over_0.3_bonds": 0, "Lowdin_charge_e": 0.56, "moment_added_to_the_cell_muB": 2.0, "guest's_Hirshfeld_moment_muB": 1.35, "charge_correction_eV": 0.06, "atoms": ["Co 0.00 0.00 0.00", "Si -0.05 2.25 -0.10", "Si 1.13 -0.68 -1.83", "Si -2.14 -0.69 0.07", "Si 1.05 -0.82 1.82", "Si 1.12 -3.06 -1.90", "Si -2.20 -3.07 0.02", "Si -1.10 3.10 1.86", "Si 2.17 3.11 -0.03", "Si 3.29 -0.02 1.90", "Si 0.01 -0.02 3.79", "Si -3.31 0.02 -1.88", "Si 0.02 0.02 -3.81", "Si 1.12 -3.15 1.95", "Si -3.37 0.01 1.94", "Si 3.36 0.01 -1.95", "Si -1.12 3.18 -1.96"]}}, "notes_on_the_results": {"doubts": ["So whatever happens over about 5 Å from a core may owe more to the cell than to a lone dislocation."]}, "run_times": ["r²SCAN relaxation of the host alone in the dipole's cell, with a search for lower electronic states, in our DFT code (560 atoms): 302 s on 32 vCPUs (AMD EPYC).", "a search of a defect's sites and shapes, with the learned potential PET-OMat, 2 runs (560 to 576 atoms): 206 to 244 s each on 16 vCPUs (AMD EPYC).", "r²SCAN relaxation of the defect in the dipole's cell, with a search for lower electronic states, in our DFT code, 20 runs (560 atoms): 47 to 173 s each on one H100.", "relaxations with a learned potential, and not DFT, 7 runs (560 to 576 atoms): 4 to 5 s each on one shared H100.", "HSE06 single point of the defect in the dipole's cell, with a search for lower electronic states, in our DFT code, 4 runs (560 atoms): 119 to 199 s each on one H100.", "HSE06 single point of the host alone in the dipole's cell, with a search for lower electronic states, in our DFT code (560 atoms): 49 s on one H100.", "r²SCAN relaxation of carriers that the clean core traps, in the dipole's cell, with a search for lower electronic states, in our DFT code, 2 runs (560 atoms): 529 to 591 s each on 32 vCPUs (AMD EPYC).", "dielectric-dependent r²SCAN hybrid single point of the defect in the dipole's cell, with a search for lower electronic states, in our DFT code (560 atoms): 118 s on one H100.", "dielectric-dependent r²SCAN hybrid single point of the host alone in the dipole's cell, with a search for lower electronic states, in our DFT code (560 atoms): 56 s on one H200.", "r²SCAN relaxation of the host alone in the perfect supercell, with a search for lower electronic states, in our DFT code (576 atoms): 321 s on 32 vCPUs (AMD EPYC).", "r²SCAN relaxation of the defect in the perfect supercell, with a search for lower electronic states, in our DFT code, 4 runs (576 atoms): 687 to 1,013 s each on 32 vCPUs (AMD EPYC).", "r²SCAN relaxation of the defect in the perfect supercell, with a search for lower electronic states, in our DFT code, 6 runs (576 atoms): 49 to 105 s each on one H100.", "HSE06 single point of the defect in the perfect supercell, with a search for lower electronic states, in our DFT code, 4 runs (576 atoms): 67 to 84 s each on one H200.", "HSE06 single point of the host alone in the perfect supercell, with a search for lower electronic states, in our DFT code (576 atoms): 47 s on one H100.", "dielectric-dependent r²SCAN hybrid single point of the defect in the perfect supercell, with a search for lower electronic states, in our DFT code (576 atoms): 79 s on one H200.", "dielectric-dependent r²SCAN hybrid single point of the host alone in the perfect supercell, with a search for lower electronic states, in our DFT code (576 atoms): 56 s on one H200."]}